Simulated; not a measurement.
{"series": "Core levels of the products of the adsorption of the compounds MMe3 on bare W(110)", "what_changes": "the central atom M", "about": "These values are gathered from the members' own records, and the series may have further members that aren't given here. A pair of members is compared in the methods that have both. The methods disagree on it if two put it in opposite orders, each by more than any stated margin, and it's otherwise too close to tell if one is within that margin. Signs are counted likewise. A percentage is null where the mean size is within the margin. Agreement between methods doesn't show that they're right.", "quantities": [{"quantity": "shift of the named atom's line from the free molecule's, in eV", "methods_and_checks": ["Plane-wave PAW DFT in VASP 6.6.1, as the difference of total energies with and without a core hole, corrected on a surface for the hole's periodic images. Each functional takes the same structure, which r²SCAN+rVV10 in our DFT code relaxed, mostly from a learned potential's proposal. Each element's binding energies are tied to one measured line, so the functionals' agreement on their size shows little, and it's their changes between members that test them. The runs have a frozen core, and on our test molecules r²SCAN's 2p shifts of Al, Si, P and S were on average 6 to 7% larger than all-electron PySCF's, by up to 0.6 eV, and some metals' were off by as large a share or more. A small shift whose initial- and final-state parts nearly cancel can be off by a larger one. A member with unlike atoms of an element gives the sort that its note names. Unless the quantity names an element, that atom can be of another element from one member to the next, as the one that binds comes first. Outside metals each face has its own zero, its vacuum level, so a change of binding energy between faces includes that of their potentials, and spectra wouldn't show it as it stands. Members can differ in their site and coverage, and their own records have the known errors."], "members": [{"member": "AlMe3", "note": "2p3/2 of Al in CH3Al, bonded to C, and to 4 W of the surface; counted from free AlMe3's Al bonded to 3 C; its sort is unchecked against measurements", "r²SCAN": -2.59, "RPBE": -2.66, "PBEsol": -2.41}, {"member": "GaMe3", "note": "2p3/2 of Ga in CH3Ga, bonded to C, and to 4 W of the surface; counted from free GaMe3's Ga bonded to 3 C; its sort is unchecked against measurements", "r²SCAN": -2.49, "RPBE": -2.52, "PBEsol": -2.34}, {"member": "InMe3", "note": "3d5/2 of In in CH3In, bonded to C, and to 4 W of the surface; counted from free InMe3's In bonded to 3 C; its sort is unchecked against measurements", "r²SCAN": -2.15, "RPBE": -2.2, "PBEsol": -2.05}], "agreement": {"margin": 0.1, "all methods": {"on_each_member's_sign": {"agree": 3, "disagree": 0}, "on_each_pair's_order": {"agree": 2, "disagree": 0, "too_close_to_tell": 1}}, "RPBE against r²SCAN": {"on_each_member's_sign": {"agree": 3, "disagree": 0}, "on_each_pair's_order": {"agree": 2, "disagree": 0, "too_close_to_tell": 1}, "mean_difference": -0.05, "mean_absolute_difference_as_percent_of_the_mean_size": 2.1, "mean_absolute_difference_in_changes_between_members_as_percent_of_their_mean_size": 9.1}, "PBEsol against r²SCAN": {"on_each_member's_sign": {"agree": 3, "disagree": 0}, "on_each_pair's_order": {"agree": 2, "disagree": 0, "too_close_to_tell": 1}, "mean_difference": 0.143, "mean_absolute_difference_as_percent_of_the_mean_size": 5.9, "mean_absolute_difference_in_changes_between_members_as_percent_of_their_mean_size": 18.2}}}, {"quantity": "C 1s binding energy from the Fermi level, in eV", "methods_and_checks": ["Plane-wave PAW DFT in VASP 6.6.1, as the difference of total energies with and without a core hole, corrected on a surface for the hole's periodic images. Each functional takes the same structure, which r²SCAN+rVV10 in our DFT code relaxed, mostly from a learned potential's proposal. Each element's binding energies are tied to one measured line, so the functionals' agreement on their size shows little, and it's their changes between members that test them. The runs have a frozen core, and on our test molecules r²SCAN's 2p shifts of Al, Si, P and S were on average 6 to 7% larger than all-electron PySCF's, by up to 0.6 eV, and some metals' were off by as large a share or more. A small shift whose initial- and final-state parts nearly cancel can be off by a larger one. A member with unlike atoms of an element gives the sort that its note names. Unless the quantity names an element, that atom can be of another element from one member to the next, as the one that binds comes first. Outside metals each face has its own zero, its vacuum level, so a change of binding energy between faces includes that of their potentials, and spectra wouldn't show it as it stands. Members can differ in their site and coverage, and their own records have the known errors."], "members": [{"member": "AlMe3", "note": "1s of C in CH3, bonded to 3 H, and to 3 W of the surface; its sort is unchecked against measurements", "r²SCAN": 284.35, "RPBE": 284.42, "PBEsol": 284.47}, {"member": "GaMe3", "note": "1s of C in CH3, bonded to 3 H, and to 3 W of the surface; its sort is unchecked against measurements", "r²SCAN": 284.37, "RPBE": 284.43, "PBEsol": 284.49}, {"member": "InMe3", "note": "1s of C in CH3, bonded to 3 H, and to 3 W of the surface; its sort is unchecked against measurements", "r²SCAN": 284.45, "RPBE": 284.5, "PBEsol": 284.55}], "agreement": {"margin": 0.1, "all methods": {"on_each_member's_sign": {"agree": 3, "disagree": 0}, "on_each_pair's_order": {"agree": 0, "disagree": 0, "too_close_to_tell": 3}}, "RPBE against r²SCAN": {"on_each_member's_sign": {"agree": 3, "disagree": 0}, "on_each_pair's_order": {"agree": 0, "disagree": 0, "too_close_to_tell": 3}, "mean_difference": 0.06, "mean_absolute_difference_as_percent_of_the_mean_size": 0.0, "mean_absolute_difference_in_changes_between_members_as_percent_of_their_mean_size": null}, "PBEsol against r²SCAN": {"on_each_member's_sign": {"agree": 3, "disagree": 0}, "on_each_pair's_order": {"agree": 0, "disagree": 0, "too_close_to_tell": 3}, "mean_difference": 0.113, "mean_absolute_difference_as_percent_of_the_mean_size": 0.0, "mean_absolute_difference_in_changes_between_members_as_percent_of_their_mean_size": null}}}, {"quantity": "shift from the substrate's own line, of a surface atom that the species has changed, in eV", "methods_and_checks": ["Plane-wave PAW DFT in VASP 6.6.1, as the difference of total energies with and without a core hole, corrected on a surface for the hole's periodic images. Each functional takes the same structure, which r²SCAN+rVV10 in our DFT code relaxed, mostly from a learned potential's proposal. Each element's binding energies are tied to one measured line, so the functionals' agreement on their size shows little, and it's their changes between members that test them. The runs have a frozen core, and on our test molecules r²SCAN's 2p shifts of Al, Si, P and S were on average 6 to 7% larger than all-electron PySCF's, by up to 0.6 eV, and some metals' were off by as large a share or more. A small shift whose initial- and final-state parts nearly cancel can be off by a larger one. A member with unlike atoms of an element gives the sort that its note names. Unless the quantity names an element, that atom can be of another element from one member to the next, as the one that binds comes first. Outside metals each face has its own zero, its vacuum level, so a change of binding energy between faces includes that of their potentials, and spectra wouldn't show it as it stands. Members can differ in their site and coverage, and their own records have the known errors."], "members": [{"member": "AlMe3", "note": "4f7/2 of surface W bonded to 10 W, and to C of the species; its sort is unchecked against measurements", "r²SCAN": -0.18, "RPBE": -0.18, "PBEsol": -0.17}, {"member": "GaMe3", "note": "4f7/2 of surface W bonded to 10 W, and to C of the species; its sort is unchecked against measurements", "r²SCAN": -0.19, "RPBE": -0.18, "PBEsol": -0.17}, {"member": "InMe3", "note": "4f7/2 of surface W bonded to 10 W, and to C of the species; its sort is unchecked against measurements", "r²SCAN": -0.2, "RPBE": -0.2, "PBEsol": -0.19}], "agreement": {"margin": 0.1, "all methods": {"on_each_member's_sign": {"agree": 3, "disagree": 0}, "on_each_pair's_order": {"agree": 0, "disagree": 0, "too_close_to_tell": 3}}, "RPBE against r²SCAN": {"on_each_member's_sign": {"agree": 3, "disagree": 0}, "on_each_pair's_order": {"agree": 0, "disagree": 0, "too_close_to_tell": 3}, "mean_difference": 0.00333, "mean_absolute_difference_as_percent_of_the_mean_size": 1.8, "mean_absolute_difference_in_changes_between_members_as_percent_of_their_mean_size": null}, "PBEsol against r²SCAN": {"on_each_member's_sign": {"agree": 3, "disagree": 0}, "on_each_pair's_order": {"agree": 0, "disagree": 0, "too_close_to_tell": 3}, "mean_difference": 0.0133, "mean_absolute_difference_as_percent_of_the_mean_size": 7.0, "mean_absolute_difference_in_changes_between_members_as_percent_of_their_mean_size": null}}}]}